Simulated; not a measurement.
{"formula": "Sn3(PO4)F3", "space_group": "R3", "property": "effective masses", "method": {"name": "r²SCAN without spin–orbit coupling or phonons, as the bare bands' conductivity masses, averaged over each edge's carriers at 300 K", "program": "The DFT code and BoltzTraP2 26.3.1", "known_error": "We have no test on bands as narrow as its holes', whose masses depend strongly on the functional, and whose real carriers often hop as small polarons, while in our tests the electrons' masses of 12 semiconductors were 8% off HSE06's."}, "notes": ["A carrier's mass is the harmonic mean over directions.", "The distance to the next band is the least at one k-point, among the states within 0.1 eV of the edge.", "Coordinates of k are in the reciprocal axes of the conventional cell.", "The remaining notes are on the crystal's structure and ground state.", "The gap in r²SCAN is typically 20 to 30% too narrow, by our tests."], "caution": "Some of these results are doubtful; see the notes after them.", "structure": {"cell": {"a": 11.956, "c": 4.64}, "sites": [["Sn", "9b", 0.0962, 0.5487, 0], ["P", "3a", 0, 0, 0.8362], ["O", "3a", 0, 0, 0.5008], ["O", "9b", 0.0554, 0.1405, 0.9357], ["F", "9b", 0.1316, 0.3967, 0.0546]], "relaxed_in": "r²SCAN", "starting_structure": "a calculated one from the Open Quantum Materials Database"}, "values": {"electron_mass_mₑ": 1.4, "electron_masses_by_direction_mₑ": {"in the ab plane": 1.2, "along c": 1.7}, "electron_density_of_states_mass_mₑ": 4.5, "effective_density_of_conduction_states_at_300_K_per_cm3": 2.4e+20, "conduction_bottom_at": "zone-boundary point k = (0.5, 0.5, 0)", "distance_to_the_next_conduction_band_eV": 0.07, "hole_mass_mₑ": 3.8, "hole_masses_by_direction_mₑ": {"in the ab plane": 3.3, "along c": 5.2}, "hole_density_of_states_mass_mₑ": 7.1, "effective_density_of_valence_states_at_300_K_per_cm3": 4.8e+20, "valence_top_at": "near k = (0, 0.06, 0.11)", "distance_to_the_next_valence_band_eV": 0.0}, "ground_state": {"method": "r²SCAN", "program": "dft", "energy_above_hull_meV_per_atom": 0, "magnetic_order": "none"}, "notes_on_the_results": {"notes": ["HSE06 puts the valence top at zone-boundary point k = (0, 1, 0.5), so the holes' masses may differ from these.", "The remaining notes are on the crystal's structure and ground state.", "The crystal's relaxation began in space group P1 with 11 atoms in the primitive cell, and ended within 0.03 Å of the higher symmetry of space group R3."]}, "run_times": {"this_property": ["r²SCAN single point with band energies, 5 runs (11 atoms, 54 k-points): from 11 s (bands at 164 k-points) to 14 s (bands at 320 k-points) on 16 vCPUs (AMD EPYC), summing to 63 s.", "r²SCAN single point with band energies (11 atoms, 54 k-points, bands at 1 k-point): 10 s on 4 vCPUs (AMD EPYC).", "BoltzTraP2, band interpolation and Boltzmann transport (11 atoms, 4 bands, 697 irreducible k-points): 19 s on 4 vCPUs (AMD EPYC).", "Together these used 19 vCPU-minutes."]}}